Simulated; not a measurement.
{"formula": "RbSi3As3", "space_group": "Pbam", "property": "relaxed structure and formation energy", "method": {"name": "r²SCAN+rVV10", "program": "dft"}, "notes": ["A learned potential took the relaxation's first steps, and DFT finished it. No distortion of lower symmetry was looked for, except any that an order of spins or orbitals brings, so the crystal may be unstable against one.", "The hull is built from a list of measured and predicted phases of these elements, in the same method. Most of those were relaxed by a learned potential and then loosely by DFT, which in a few left the potential's cell as it was.", "A label such as Si1 counts that element's sites, in the structure's order.", "The formation energy is relative to bcc Rb, diamond Si and grey As.", "The gap in r²SCAN+rVV10 is typically 20 to 30% too narrow, by our tests."], "values": {"formation_energy_eV_per_atom": -0.329, "energy_above_hull_meV_per_atom": 0, "cohesive_energy_eV_per_atom": 3.82, "band_gap_eV": 1.59, "gap_is_direct": false, "least_direct_gap_eV": 1.63, "density_g_per_cm3": 3.6, "volume_Å3_per_atom": 26.01, "magnetic_order": "none", "dimensions_of_bonding": 3, "is_polar": false, "nearest_neighbours_Å": {"Si–As": 2.33, "Si–Si": 2.33, "Rb–As": 3.53}, "neighbours": {"Rb": "8 As (6 at 3.53 to 3.57 and 2 at 4.00 to 4.15 Å), 2 Rb at 3.68 Å and 2 Si at 3.70 and 4.01 Å", "Si1": "2 Si at 2.33 and 2.34 Å and 2 As at 2.38 Å", "Si2 and Si3": "3 As at 2.33 to 2.43 Å and 1 Si at 2.33 to 2.34 Å [SiAs₃, with angles of 101, 104, 113 and 114°]", "As1": "3 Si (2 at 2.38 and 1 at 2.43 Å) and 2 Rb at 4.00 and 4.15 Å", "As2": "2 Si at 2.33 Å (104° apart) and 4 Rb (2 at 3.53 and 2 at 3.56 Å)", "As3": "3 Si (2 at 2.38 and 1 at 2.40 Å) and 2 Rb at 3.57 Å"}, "lowest_mixture_of_other_formulas": [{"formula": "SiAs", "space_group": "Cmc2_1", "share_of_atoms": 0.571, "formation_energy_eV_per_atom": -0.113, "structure_is_by_analogy": true}, {"formula": "Rb2SiAs2", "space_group": "Ibam", "share_of_atoms": 0.357, "formation_energy_eV_per_atom": -0.584, "structure_is_from": "the Materials Project"}, {"formula": "Si", "share_of_atoms": 0.071}], "energy_above_that_mixture_meV_per_atom": -56}, "structure": {"cell": {"a": 10.028, "b": 19.713, "c": 3.683}, "sites": [["Rb", "4g", 0.2048, 0.1939, 0], ["Si", "4g", 0.1123, 0.9854, 0], ["Si", "4g", 0.1738, 0.871, 0], ["Si", "4h", 0.0921, 0.4642, 0.5], ["As", "4g", 0.0859, 0.3877, 0], ["As", "4h", 0.0991, 0.8092, 0.5], ["As", "4h", 0.219, 0.0391, 0.5]], "relaxed_in": "r²SCAN+rVV10", "before_relaxation": {"source": "a guess, made by putting other elements into another crystal's structure, and relaxing or resizing it with learned potentials", "space_group": "Pbam", "cell": {"a": 10.074, "b": 20.145, "c": 3.705}, "sites": [["Rb", "4g", 0.2043, 0.1949, 0], ["Si", "4g", 0.1123, 0.9853, 0], ["Si", "4g", 0.1757, 0.8735, 0], ["Si", "4h", 0.0931, 0.4657, 0.5], ["As", "4g", 0.087, 0.3908, 0], ["As", "4h", 0.1029, 0.8122, 0.5], ["As", "4h", 0.2193, 0.0387, 0.5]]}}, "notes_on_the_results": {"notes": ["Through its 2 As, Si1 shares corners with 4 Si (Si–As–Si 95 to 101°). Through its 3 As, Si2 shares corners with 4 Si (Si–As–Si 93 to 104°). Through its 3 As, Si3 shares corners with 6 Si (Si–As–Si 93 to 101°). That count leaves out Rb.", "An estimate puts this formula's other structure higher. It rests on a stored DFT result in the DFT code's r²SCAN, shifted by a fit to the scale of the DFT code's r²SCAN+rVV10. Only the shift depends on a structure that a learned potential relaxed. The nearest is in space group Pnma, and is estimated to lie about 100 meV per atom higher.", "The relaxed crystal is itself among the listed phases, one built by analogy with a form of KSi₃As₃.", "No moments survive from a start with parallel spins.", "The band gap is indirect, from a point near k = (0.42, 0.08, 0.06) to a point near k = (0.17, 0, 0). At their nearest, the two edges' k-points lie 0.20 Å⁻¹ apart. The least direct gap lies at a point near k = (0.32, 0, 0). Here k is in the reciprocal axes of the conventional cell."], "on_the_method": {"known_error": "On compounds with a large volume per atom in our tests, it missed measured formation enthalpies by 0.06 eV per atom and volumes by 1.7% on average. Its competing phases and elements may have used any of our builds. Put on one zero, their energies agreed within 0.13 meV per atom in nine of ten, but about one magnetic run in fifty ended in another state."}}, "run_times": {"relaxation_and_ground_state": ["The learned potential PET-MAD, first guess at the structure, which DFT may not use (28 atoms): 15 s on 4 vCPUs (AMD EPYC).", "r²SCAN+rVV10 single point, 2 runs (28 atoms): 7 s (12 k-points, spin-polarised) and 9 s (72 k-points) on 16 vCPUs (AMD EPYC).", "r²SCAN+rVV10 relaxation (28 atoms, 12 k-points, 6 steps): 23 s on 16 vCPUs (Intel Xeon).", "r²SCAN+rVV10 single point with band energies, 3 runs (28 atoms, 12 k-points): from 11 s (bands at 43 k-points) to 23 s (bands at 31 k-points) on 16 vCPUs, summing to 53 s.", "Together these used 26 vCPU-minutes."]}}